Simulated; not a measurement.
{"series": "On fluorides and fluorinated surfaces, a metal atom takes 2 hfac in exchange for the surface's halide", "what_changes": "the surface", "about": "These values are gathered from the members' own records, and the series may have further members that aren't given here. A pair of members is compared in the methods that have both. The methods disagree on it if two put it in opposite orders, each by more than any stated margin, and it's otherwise too close to tell if one is within that margin. Signs are counted likewise. A percentage is null where the mean size is within the margin. Agreement between methods doesn't show that they're right.", "quantities": [{"quantity": "the energy to take up the last ligand from its acid, in eV", "methods_and_checks": ["A model of a step in thermal atomic layer etching. Materials and reagents are varied systematically, so this pair needn't be a known or workable etch. Each value is the energy of its equation's right side less the left, so a large positive one is a very unfavourable step. What isn't in square brackets is a gas. Each gas is the one written molecule, though some would condense or form dimers, as those of Al and Ga do strongly. Plane-wave PAW DFT, with no zero-point terms. Learned potentials proposed the structures, r²SCAN+rVV10 converged them, and any other method is a single point on those. RPBE has no dispersion term, so can put a state that dispersion binds, as it does a large adsorbed molecule, far too high. This sort missed our check against the temperatures at which chlorosilanes and TiCl₄ begin to etch fluoride powders, which tests only an order. Over 17 cases, the energy of an atom's whole removal from one flat face in r²SCAN+rVV10 put 28 of 38 like pairs (74%) in the measured order, where the mark was 75% and chance gives 50%. Those cases rest on seven slabs, and no other ligand or sort of surface was tested. With two or more ligands on the atom, one search alone can miss a far lower form. "], "members": [{"member": "CaF₂(111)", "note": "[Ca with 1 hfac] + Hhfac → [Ca with 2 hfac] + HF. With 1 hfac, a ligand is mainly bonded to a neighbouring Ca atom. hfac is hexafluoroacetylacetonate.", "r²SCAN+rVV10": -0.19, "HSE06-D3(BJ)": -0.06, "rev-vdW-DF2": 0.01, "RPBE": 1.12, "ωB97M-V": -0.18}, {"member": "CdF₂(111)", "note": "[Cd with 1 hfac] + Hhfac → [Cd with 2 hfac] + HF. hfac is hexafluoroacetylacetonate.", "r²SCAN+rVV10": -0.39, "HSE06-D3(BJ)": -0.06, "rev-vdW-DF2": 0.03, "RPBE": 1.65, "ωB97M-V": -0.38}, {"member": "CoF₂(110)", "note": "[Co with 1 hfac] + Hhfac → [Co with 2 hfac] + HF. With 2 hfac, a form with a ligand on a neighbouring atom may lie lower. hfac is hexafluoroacetylacetonate. HSE06-D3(BJ), RPBE and rev-vdW-DF2 are less sure here.", "HSE06-D3(BJ)": 0.49, "rev-vdW-DF2": 0.19, "RPBE": 1.5}, {"member": "CrF₃(01-12) at its fivefold site", "note": "[Cr with 1 hfac] + Hhfac → [Cr with 2 hfac] + HF. hfac is hexafluoroacetylacetonate. By a learned potential, the surface with 2 hfac on its Cr atom and 2 F fewer is metastable by about 1.6 eV. HSE06-D3(BJ) and rev-vdW-DF2 are less sure here. Its own record lists a doubt.", "r²SCAN+rVV10": 0.25, "HSE06-D3(BJ)": 0.85, "RPBE": 1.92, "ωB97M-V": 0.21}, {"member": "FeF₃(01-12) at its fivefold site", "note": "[Fe with 1 hfac] + Hhfac → [Fe with 2 hfac] + HF. hfac is hexafluoroacetylacetonate. By a learned potential, the surface with 2 hfac on its Fe atom and 2 F fewer is metastable by about 1.4 eV. HSE06-D3(BJ) is less sure here.", "HSE06-D3(BJ)": 0.79, "rev-vdW-DF2": 0.64, "RPBE": 1.91, "ωB97M-V": 0.47}, {"member": "GaF₃(01-12) at its fivefold site", "note": "[Ga with 1 hfac] + Hhfac → [Ga with 2 hfac] + HF. hfac is hexafluoroacetylacetonate. By a learned potential, the surface with 2 hfac on its Ga atom and 2 F fewer is metastable by about 1.6 eV.", "r²SCAN+rVV10": 0.64, "HSE06-D3(BJ)": 0.89, "rev-vdW-DF2": 0.87, "RPBE": 2.25, "ωB97M-V": 0.52}, {"member": "GaF₃(01-12) at its sixfold site", "note": "[Ga with 1 hfac] + Hhfac → [Ga with 2 hfac] + HF. hfac is hexafluoroacetylacetonate. By a learned potential, the surface with 2 hfac on its Ga atom and 2 F fewer is metastable by about 1.0 eV.", "r²SCAN+rVV10": 0.02, "HSE06-D3(BJ)": 0.42, "rev-vdW-DF2": 0.31, "RPBE": 1.81, "ωB97M-V": 0.05}, {"member": "GaF₃(01-12) with one added GaF₃ unit", "note": "[Ga with 1 hfac] + Hhfac → [Ga with 2 hfac] + HF. With 2 hfac, the Ga atom has moved 2.2 Å from its site. hfac is hexafluoroacetylacetonate.", "r²SCAN+rVV10": -0.76, "RPBE": 0.09, "ωB97M-V": -0.74}, {"member": "GaN(0001), with three F for every four top Ga atoms", "note": "[Ga with 1 hfac] + Hhfac → [Ga with 2 hfac] + HF. With 1 hfac, 8 of the surface's own F have gone to new sites, and that state's energy includes this, on which the methods can differ much. With 2 hfac, the Ga atom has moved 4.7 Å from its site, and is already partly removed, with no bond left to the N of the crystal. hfac is hexafluoroacetylacetonate. By a learned potential, the surface with 2 hfac on its Ga atom and 2 F fewer is metastable by about 3.0 eV. Its own record lists a doubt.", "r²SCAN+rVV10": 2.09, "HSE06-D3(BJ)": 1.99, "rev-vdW-DF2": 2.45, "RPBE": 2.58, "ωB97M-V": 2.21}, {"member": "HfF₄(-111)", "note": "[Hf with 1 hfac] + Hhfac → [Hf with 2 hfac] + HF. hfac is hexafluoroacetylacetonate. This slab ends otherwise than ZrF₄'s of the same face, with two terminal F on the site for one, so their difference isn't the element's.", "r²SCAN+rVV10": -0.4, "HSE06-D3(BJ)": -0.32, "rev-vdW-DF2": -0.2, "RPBE": 0.67, "ωB97M-V": -0.48}, {"member": "HfF₄(100)", "note": "[Hf with 1 hfac] + Hhfac → [Hf with 2 hfac] + HF. hfac is hexafluoroacetylacetonate. By a learned potential, the surface with 2 hfac on its Hf atom and 2 F fewer is metastable by about 0.3 eV. Its own record lists a doubt.", "r²SCAN+rVV10": -0.08, "rev-vdW-DF2": 0.19, "RPBE": 1.44, "ωB97M-V": -0.16}, {"member": "HfF₄(100) with one added HfF₄ unit", "note": "[Hf with 1 hfac] + Hhfac → [Hf with 2 hfac] + HF. It starts from a rebuilt surface, 0.09 eV below the prepared one in r²SCAN+rVV10, in which the Hf atom has 6 F as neighbours. HSE06-D3(BJ), rev-vdW-DF2 and above all RPBE put the prepared surface below the rebuilt one, which shifts their values wherever only one side is rebuilt. With 1 hfac, 1 of the surface's own F has gone to a new site, and that state's energy includes this, on which the methods can differ much. With 2 hfac, 1 of the surface's own F has gone to a new site, and that state's energy includes this, on which the methods can differ much. hfac is hexafluoroacetylacetonate.", "r²SCAN+rVV10": -0.63, "HSE06-D3(BJ)": -0.5, "rev-vdW-DF2": -0.34, "RPBE": 0.53, "ωB97M-V": -0.67}, {"member": "InF₃(01-12)", "note": "[In with 1 hfac] + Hhfac → [In with 2 hfac] + HF. With 2 hfac, 1 of the surface's own F has gone to a new site, and that state's energy includes this, on which the methods can differ much. hfac is hexafluoroacetylacetonate. By a learned potential, the surface with 2 hfac on its In atom and 2 F fewer is metastable by about 1.0 eV. Its own record lists a doubt.", "r²SCAN+rVV10": 0.19, "HSE06-D3(BJ)": 0.44, "rev-vdW-DF2": 0.34, "RPBE": 1.56, "ωB97M-V": 0.19}, {"member": "LaF₃(0001)", "note": "[La with 1 hfac] + Hhfac → [La with 2 hfac] + HF. hfac is hexafluoroacetylacetonate. By a learned potential, the surface with 2 hfac on its La atom and 2 F fewer is metastable by about 0.2 eV.", "r²SCAN+rVV10": -0.32, "HSE06-D3(BJ)": -0.01, "rev-vdW-DF2": 0.04, "RPBE": 1.71}, {"member": "MgF₂(110)", "note": "[Mg with 1 hfac] + Hhfac → [Mg with 2 hfac] + HF. hfac is hexafluoroacetylacetonate. By a learned potential, the surface with 2 hfac on its Mg atom and 2 F fewer is metastable by about 1.1 eV.", "r²SCAN+rVV10": 0.47, "rev-vdW-DF2": 0.72, "RPBE": 1.94}, {"member": "NiF₂(110)", "note": "[Ni with 1 hfac] + Hhfac → [Ni with 2 hfac] + HF. With 2 hfac, a form with a ligand on a neighbouring atom may lie lower. hfac is hexafluoroacetylacetonate. Its own record lists a doubt.", "r²SCAN+rVV10": -0.16, "HSE06-D3(BJ)": 0.22, "rev-vdW-DF2": -0.05, "RPBE": 1.4, "ωB97M-V": -0.1}, {"member": "SnF₄(001)", "note": "No reliable value was found."}, {"member": "YF₃(010)", "note": "[Y with 1 hfac] + Hhfac → [Y with 2 hfac] + HF. hfac is hexafluoroacetylacetonate.", "r²SCAN+rVV10": -0.22, "HSE06-D3(BJ)": -0.03, "rev-vdW-DF2": 0.05, "RPBE": 1.36, "ωB97M-V": -0.3}, {"member": "YF₃(010) with one added YF₃ unit", "note": "[Y with 1 hfac] + Hhfac → [Y with 2 hfac] + HF. hfac is hexafluoroacetylacetonate.", "r²SCAN+rVV10": -0.24, "HSE06-D3(BJ)": -0.06, "rev-vdW-DF2": 0.02, "RPBE": 1.3, "ωB97M-V": -0.33}, {"member": "ZnF₂(101)", "note": "[Zn with 1 hfac] + Hhfac → [Zn with 2 hfac] + HF. hfac is hexafluoroacetylacetonate. By a learned potential, the surface with 2 hfac on its Zn atom and 2 F fewer is metastable by about 0.4 eV. Its own record lists a doubt.", "HSE06-D3(BJ)": -0.09, "rev-vdW-DF2": -0.07, "RPBE": 1.36, "ωB97M-V": -0.44}, {"member": "ZnF₂(110)", "note": "[Zn with 1 hfac] + Hhfac → [Zn with 2 hfac] + HF. hfac is hexafluoroacetylacetonate. By a learned potential, the surface with 2 hfac on its Zn atom and 2 F fewer is metastable by about 1.2 eV. Its own record lists a doubt.", "HSE06-D3(BJ)": 0.51, "rev-vdW-DF2": 0.42, "RPBE": 1.71, "ωB97M-V": 0.19}, {"member": "ZnF₂(110) with one added ZnF₂ unit", "note": "[Zn with 1 hfac] + Hhfac → [Zn with 2 hfac] + HF. hfac is hexafluoroacetylacetonate. Its own record lists a doubt.", "r²SCAN+rVV10": -0.57, "HSE06-D3(BJ)": -0.33, "rev-vdW-DF2": -0.27, "RPBE": 0.99, "ωB97M-V": -0.58}, {"member": "amorphous AlF₃", "note": "[Al with 1 hfac] + Hhfac → [Al with 2 hfac] + HF. hfac is hexafluoroacetylacetonate. Its own record lists a doubt.", "r²SCAN+rVV10": -0.25, "HSE06-D3(BJ)": -0.19, "rev-vdW-DF2": -0.11, "RPBE": 0.82, "ωB97M-V": -0.26}, {"member": "amorphous AlOF", "note": "No reliable value was found."}, {"member": "amorphous Al₂O₃ with 7.2 F per nm²", "note": "[Al with 1 hfac] + Hhfac → [Al with 2 hfac] + HF. With 1 hfac, the Al atom has moved 2.9 Å from its site. With 2 hfac, the Al atom has moved 2.8 Å from its site. hfac is hexafluoroacetylacetonate. The whole face can rebuild to a lower form. Its own record lists a doubt.", "r²SCAN+rVV10": -0.55, "HSE06-D3(BJ)": -0.34, "rev-vdW-DF2": -0.26, "RPBE": 1.04, "ωB97M-V": -0.58}, {"member": "amorphous GaF₃", "note": "[Ga with 1 hfac] + Hhfac → [Ga with 2 hfac] + HF. hfac is hexafluoroacetylacetonate. Its own record lists a doubt.", "r²SCAN+rVV10": -0.06, "HSE06-D3(BJ)": 0.2, "rev-vdW-DF2": 0.27, "RPBE": 1.49, "ωB97M-V": -0.03}, {"member": "amorphous HfF₄", "note": "[Hf with 1 hfac] + Hhfac → [Hf with 2 hfac] + HF. hfac is hexafluoroacetylacetonate. By a learned potential, the surface with 2 hfac on its Hf atom and 2 F fewer is metastable by about 0.2 eV. Its own record lists a doubt.", "r²SCAN+rVV10": -0.33, "HSE06-D3(BJ)": 0.04, "rev-vdW-DF2": 0.07, "RPBE": 1.8, "ωB97M-V": -0.44}, {"member": "amorphous HfOF₂", "note": "[Hf with 1 hfac] + Hhfac → [Hf with 2 hfac] + HF. It starts from a rebuilt surface, 0.24 eV below the prepared one in r²SCAN+rVV10, in which the Hf atom has moved 2.1 Å and has 6 F and 1 O as neighbours. With 1 hfac, 1 of the surface's own F has gone to a new site, and that state's energy includes this, on which the methods can differ much. With 2 hfac, 1 of the surface's own F has gone to a new site, and that state's energy includes this, on which the methods can differ much. hfac is hexafluoroacetylacetonate. Its own record lists a doubt.", "HSE06-D3(BJ)": -0.37, "rev-vdW-DF2": -0.26, "ωB97M-V": -0.55}, {"member": "amorphous HfO₂ with 6.7 F per nm²", "note": "[Hf with 1 hfac] + Hhfac → [Hf with 2 hfac] + HF. It starts from a rebuilt surface, 0.21 eV below the prepared one in r²SCAN+rVV10, in which the Hf atom has 5 F and 1 O as neighbours. An O and an F beside that atom have traded sites. With 1 hfac, 1 of the surface's own O has changed site. That state's energy includes this, on which the methods can differ much. With 2 hfac, 1 of the surface's own O has changed site. That state's energy includes this, on which the methods can differ much. hfac is hexafluoroacetylacetonate. The whole face can rebuild to a lower form. Its own record lists a doubt.", "r²SCAN+rVV10": -0.21, "HSE06-D3(BJ)": -0.14, "rev-vdW-DF2": -0.04, "RPBE": 0.88, "ωB97M-V": -0.24}, {"member": "amorphous ZrF₄", "note": "[Zr with 1 hfac] + Hhfac → [Zr with 2 hfac] + HF. hfac is hexafluoroacetylacetonate. Its own record lists a doubt.", "r²SCAN+rVV10": -0.52, "HSE06-D3(BJ)": -0.2, "RPBE": 1.55, "ωB97M-V": -0.57}, {"member": "fluorinated anatase TiO₂(101), with 10.3 F per nm²", "note": "[Ti with 1 hfac] + Hhfac → [Ti with 2 hfac] + HF. With 2 hfac, a ligand is mainly bonded to a neighbouring Ti atom. hfac is hexafluoroacetylacetonate. Its own record lists a doubt.", "r²SCAN+rVV10": 0.38, "HSE06-D3(BJ)": 0.56, "rev-vdW-DF2": 0.5, "RPBE": 1.41, "ωB97M-V": 0.36}, {"member": "fluorinated bixbyite In₂O₃(111), with 3.4 F per nm²", "note": "[In with 1 hfac] + Hhfac → [In with 2 hfac] + HF. With 1 hfac, 1 of the surface's own F has gone to a new site, and that state's energy includes this, on which the methods can differ much. With 2 hfac, 2 of the surface's own F have gone to new sites, and that state's energy includes this, on which the methods can differ much. hfac is hexafluoroacetylacetonate. By a learned potential, the surface with 2 hfac on its In atom and 2 F fewer is metastable by about 1.5 eV.", "r²SCAN+rVV10": 0.4, "HSE06-D3(BJ)": 0.49, "rev-vdW-DF2": 0.72, "RPBE": 2.21, "ωB97M-V": 0.32}, {"member": "fluorinated bixbyite Y₂O₃(111), with 3.1 F per nm²", "note": "[Y with 1 hfac] + Hhfac → [Y with 2 hfac] + HF. With 1 hfac, 1 of the surface's own F has gone to a new site, and that state's energy includes this, on which the methods can differ much. With 2 hfac, a ligand is mainly bonded to a neighbouring Y atom. hfac is hexafluoroacetylacetonate. By a learned potential, the surface with 2 hfac on its Y atom and 2 F fewer is metastable by about 1.0 eV.", "r²SCAN+rVV10": -0.15, "HSE06-D3(BJ)": 0.03, "rev-vdW-DF2": 0.1, "RPBE": 1.32, "ωB97M-V": -0.19}, {"member": "fluorinated monoclinic HfO₂(-111), with 18.3 F per nm²", "note": "[Hf with 1 hfac] + Hhfac → [Hf with 2 hfac] + HF. It starts from a rebuilt surface, 1.19 eV below the prepared one in r²SCAN+rVV10, in which the Hf atom has already come out onto the surface, 6.3 Å from its site, and has 6 F as neighbours. An O and an F have also traded sites 8 Å from that atom, which gives 0.2 eV of that gain. With 1 hfac, 1 of the surface's own O has changed site. That state's energy includes this, on which the methods can differ much. With 1 hfac, the Hf atom has moved 6.3 Å from its place in the rebuilt surface. With 2 hfac, 1 of the surface's own O has changed site. That state's energy includes this, on which the methods can differ much. hfac is hexafluoroacetylacetonate. The whole face can rebuild to a lower form. Its own record lists a doubt.", "r²SCAN+rVV10": -0.58, "HSE06-D3(BJ)": -0.52, "rev-vdW-DF2": -0.38, "RPBE": 0.41, "ωB97M-V": -0.61}, {"member": "fluorinated monoclinic ZrO₂(-111), with 18.0 F per nm²", "note": "[Zr with 1 hfac] + Hhfac → [Zr with 2 hfac] + HF. It starts from a rebuilt surface, 0.85 eV below the prepared one in r²SCAN+rVV10, in which the Zr atom has already come out onto the surface, 6.4 Å from its site, and has 6 F as neighbours. An O and an F have also traded sites 8 Å from that atom, which gives 0.2 eV of that gain. With 1 hfac, 1 of the surface's own O has changed site. That state's energy includes this, on which the methods can differ much. With 1 hfac, the Zr atom has moved 6.4 Å from its place in the rebuilt surface. With 2 hfac, 1 of the surface's own O has changed site. That state's energy includes this, on which the methods can differ much. hfac is hexafluoroacetylacetonate. The whole face can rebuild to a lower form. Its own record lists a doubt.", "r²SCAN+rVV10": -0.5, "HSE06-D3(BJ)": -0.47, "rev-vdW-DF2": -0.31, "RPBE": 0.44}, {"member": "fluorinated rutile SnO₂(110), with 9.3 F per nm²", "note": "[Sn with 1 hfac] + Hhfac → [Sn with 2 hfac] + HF. With 2 hfac, 2 of the surface's own O have changed site. That state's energy includes this, on which the methods can differ much. With 2 hfac, the Sn atom has moved 2.0 Å from its site, and is already partly removed. hfac is hexafluoroacetylacetonate. By a learned potential, the surface with 2 hfac on its Sn atom and 2 F fewer is metastable by about 1.1 eV. Its own record lists a doubt.", "r²SCAN+rVV10": 0.64, "HSE06-D3(BJ)": 0.7, "rev-vdW-DF2": 0.69, "RPBE": 1.23}, {"member": "fluorinated wurtzite ZnO(10-10), with 11.9 F per nm²", "note": "[Zn with 1 hfac] + Hhfac → [Zn with 2 hfac] + HF. With 1 hfac, 1 of the surface's own O has changed site. That state's energy includes this, on which the methods can differ much. With 2 hfac, 1 of the surface's own O has changed site. That state's energy includes this, on which the methods can differ much. hfac is hexafluoroacetylacetonate. The whole face can rebuild to a lower form. Its own record lists a doubt.", "r²SCAN+rVV10": -0.36, "HSE06-D3(BJ)": -0.18, "rev-vdW-DF2": -0.08, "RPBE": 1.37, "ωB97M-V": -0.36}, {"member": "fluorinated α-Al₂O₃(0001), with 10.2 F per nm²", "note": "[Al with 1 hfac] + Hhfac → [Al with 2 hfac] + HF. It starts from a rebuilt surface, 0.97 eV below the prepared one in r²SCAN+rVV10, in which the Al atom has moved 5.5 Å and has 3 F and 3 O as neighbours. With 1 hfac, 1 of the surface's own F has gone to a new site, and that state's energy includes this, on which the methods can differ much. hfac is hexafluoroacetylacetonate. By a learned potential, the surface with 2 hfac on its Al atom and 2 F fewer is metastable by about 0.5 eV. Its own record lists a doubt.", "r²SCAN+rVV10": -0.1, "ωB97M-V": -0.2}, {"member": "fluorinated α-Al₂O₃(0001), with 15.3 F per nm²", "note": "[Al with 1 hfac] + Hhfac → [Al with 2 hfac] + HF. With 2 hfac, the Al atom has moved 3.1 Å from its site, and is already partly removed. hfac is hexafluoroacetylacetonate. Its own record lists a doubt.", "HSE06-D3(BJ)": 0.52, "rev-vdW-DF2": 0.21, "RPBE": 0.15, "ωB97M-V": 0.49}, {"member": "fluorinated β-Ga₂O₃(010), with 11.6 F per nm²", "note": "[Ga with 1 hfac] + Hhfac → [Ga with 2 hfac] + HF. hfac is hexafluoroacetylacetonate. By a learned potential, the surface with 2 hfac on its Ga atom and 2 F fewer is metastable by about 1.5 eV. The whole face can rebuild to a lower form.", "r²SCAN+rVV10": 0.28, "HSE06-D3(BJ)": 0.57, "rev-vdW-DF2": 0.6, "RPBE": 2.07, "ωB97M-V": 0.31}, {"member": "α-AlF₃(01-12) at its fivefold site", "note": "[Al with 1 hfac] + Hhfac → [Al with 2 hfac] + HF. hfac is hexafluoroacetylacetonate. By a learned potential, the surface with 2 hfac on its Al atom and 2 F fewer is metastable by about 2.0 eV.", "r²SCAN+rVV10": 0.89, "HSE06-D3(BJ)": 1.32, "rev-vdW-DF2": 1.22, "RPBE": 3.0, "ωB97M-V": 0.84}, {"member": "α-AlF₃(01-12) at its sixfold site", "note": "[Al with 1 hfac] + Hhfac → [Al with 2 hfac] + HF. hfac is hexafluoroacetylacetonate. By a learned potential, the surface with 2 hfac on its Al atom and 2 F fewer is metastable by about 1.2 eV.", "r²SCAN+rVV10": 0.09, "HSE06-D3(BJ)": 0.47, "rev-vdW-DF2": 0.37, "RPBE": 1.93, "ωB97M-V": 0.08}, {"member": "α-AlF₃(01-12) with one added AlF₃ unit", "note": "[Al with 1 hfac] + Hhfac → [Al with 2 hfac] + HF. hfac is hexafluoroacetylacetonate. By a learned potential, the surface with 1 hfac on its Al atom and 1 F fewer is metastable by about 0.3 eV. Its own record lists a doubt.", "r²SCAN+rVV10": -0.9, "HSE06-D3(BJ)": -0.63, "rev-vdW-DF2": -0.57, "RPBE": 0.49, "ωB97M-V": -0.9}, {"member": "α-AlF₃(11-20)", "note": "[Al with 1 hfac] + Hhfac → [Al with 2 hfac] + HF. hfac is hexafluoroacetylacetonate. By a learned potential, the surface with 2 hfac on its Al atom and 2 F fewer is metastable by about 0.7 eV.", "r²SCAN+rVV10": -0.58, "HSE06-D3(BJ)": -0.39, "rev-vdW-DF2": -0.31, "RPBE": 1.01, "ωB97M-V": -0.6}, {"member": "β-PbF₂(111)", "note": "One of its states wasn't found as a sound minimum, though it may have one."}, {"member": "β-ZrF₄(-111)", "note": "[Zr with 1 hfac] + Hhfac → [Zr with 2 hfac] + HF. hfac is hexafluoroacetylacetonate.", "r²SCAN+rVV10": 0.12, "rev-vdW-DF2": 0.18, "RPBE": 1.02, "ωB97M-V": 0.1}, {"member": "β-ZrF₄(100)", "note": "[Zr with 1 hfac] + Hhfac → [Zr with 2 hfac] + HF. hfac is hexafluoroacetylacetonate.", "r²SCAN+rVV10": -0.03, "RPBE": 1.46, "ωB97M-V": -0.09}, {"member": "β-ZrF₄(100) with one added ZrF₄ unit", "note": "[Zr with 1 hfac] + Hhfac → [Zr with 2 hfac] + HF. It starts from a rebuilt surface, 0.06 eV below the prepared one in r²SCAN+rVV10, in which the Zr atom has 6 F as neighbours. HSE06-D3(BJ), rev-vdW-DF2 and above all RPBE put the prepared surface below the rebuilt one, which shifts their values wherever only one side is rebuilt. With 2 hfac, 1 of the surface's own F has gone to a new site, and that state's energy includes this, on which the methods can differ much. hfac is hexafluoroacetylacetonate.", "r²SCAN+rVV10": -0.55, "HSE06-D3(BJ)": -0.48, "rev-vdW-DF2": -0.38, "ωB97M-V": -0.59}]}, {"quantity": "the energy for the atom to leave with its ligands, in eV", "methods_and_checks": ["A model of a step in thermal atomic layer etching. Materials and reagents are varied systematically, so this pair needn't be a known or workable etch. Each value is the energy of its equation's right side less the left, so a large positive one is a very unfavourable step. What isn't in square brackets is a gas. Each gas is the one written molecule, though some would condense or form dimers, as those of Al and Ga do strongly. Plane-wave PAW DFT, with no zero-point terms. Learned potentials proposed the structures, r²SCAN+rVV10 converged them, and any other method is a single point on those. RPBE has no dispersion term, so can put a state that dispersion binds, as it does a large adsorbed molecule, far too high. This sort missed our check against the temperatures at which chlorosilanes and TiCl₄ begin to etch fluoride powders, which tests only an order. Over 17 cases, the energy of an atom's whole removal from one flat face in r²SCAN+rVV10 put 28 of 38 like pairs (74%) in the measured order, where the mark was 75% and chance gives 50%. Those cases rest on seven slabs, and no other ligand or sort of surface was tested. With two or more ligands on the atom, one search alone can miss a far lower form. "], "members": [{"member": "CaF₂(111)", "note": "[Ca with 2 hfac] → [vacancy] + Ca(hfac)₂.", "r²SCAN+rVV10": 4.99, "HSE06-D3(BJ)": 4.66, "rev-vdW-DF2": 4.13, "RPBE": 1.2, "ωB97M-V": 4.95}, {"member": "CdF₂(111)", "note": "[Cd with 2 hfac] → [vacancy] + Cd(hfac)₂.", "r²SCAN+rVV10": 4.1, "HSE06-D3(BJ)": 3.17, "rev-vdW-DF2": 2.77, "RPBE": -0.72, "ωB97M-V": 3.95}, {"member": "CoF₂(110)", "note": "[Co with 2 hfac] → [vacancy] + Co(hfac)₂. With 2 hfac, a form with a ligand on a neighbouring atom may lie lower. In r²SCAN+rVV10 another spin of Co(hfac)₂ lies within 0.3 eV, which the other methods didn't calculate and may prefer. In r²SCAN+rVV10 the vacancy can heal by 0.5 eV. HSE06-D3(BJ), RPBE and rev-vdW-DF2 are less sure here.", "r²SCAN+rVV10": 3.32, "HSE06-D3(BJ)": 2.4, "rev-vdW-DF2": 2.15, "RPBE": -1.46}, {"member": "CrF₃(01-12) at its fivefold site", "note": "[Cr with 2 hfac] → [vacancy] + CrF(hfac)₂. By a learned potential, the surface with 2 hfac on its Cr atom and 2 F fewer is metastable by about 1.6 eV. In r²SCAN+rVV10 the vacancy can heal by 1.5 eV. HSE06-D3(BJ) and rev-vdW-DF2 are less sure here. Its own record lists a doubt. ", "r²SCAN+rVV10": 5.91, "HSE06-D3(BJ)": 4.76, "rev-vdW-DF2": 4.4, "RPBE": 0.42}, {"member": "FeF₃(01-12) at its fivefold site", "note": "[Fe with 2 hfac] → [vacancy] + FeF(hfac)₂. By a learned potential, the surface with 2 hfac on its Fe atom and 2 F fewer is metastable by about 1.4 eV. In r²SCAN+rVV10 the vacancy can heal by 0.5 eV. HSE06-D3(BJ) is less sure here.", "r²SCAN+rVV10": 4.13, "HSE06-D3(BJ)": 2.85, "rev-vdW-DF2": 2.78, "ωB97M-V": 4.09}, {"member": "GaF₃(01-12) at its fivefold site", "note": "[Ga with 2 hfac] → [vacancy] + GaF(hfac)₂. By a learned potential, the surface with 2 hfac on its Ga atom and 2 F fewer is metastable by about 1.6 eV. In r²SCAN+rVV10 the vacancy can heal by 1.1 eV.", "r²SCAN+rVV10": 4.09, "HSE06-D3(BJ)": 3.05, "rev-vdW-DF2": 2.67, "RPBE": -1.02, "ωB97M-V": 3.97}, {"member": "GaF₃(01-12) at its sixfold site", "note": "[Ga with 2 hfac] → [vacancy] + GaF(hfac)₂. By a learned potential, the surface with 2 hfac on its Ga atom and 2 F fewer is metastable by about 1.0 eV. In r²SCAN+rVV10 the vacancy can heal by 1.0 eV.", "r²SCAN+rVV10": 4.65, "HSE06-D3(BJ)": 3.4, "rev-vdW-DF2": 3.14, "RPBE": -0.84, "ωB97M-V": 4.31}, {"member": "GaF₃(01-12) with one added GaF₃ unit", "note": "[Ga with 2 hfac] → [vacancy] + GaF(hfac)₂. With 2 hfac, the Ga atom has moved 2.2 Å from its site.", "r²SCAN+rVV10": 3.23, "HSE06-D3(BJ)": 2.61, "rev-vdW-DF2": 2.38, "RPBE": 0.35, "ωB97M-V": 3.06}, {"member": "HfF₄(-111)", "note": "[Hf with 2 hfac] → [vacancy] + HfF₂(hfac)₂. This slab ends otherwise than ZrF₄'s of the same face, with two terminal F on the site for one, so their difference isn't the element's.", "r²SCAN+rVV10": 3.45, "HSE06-D3(BJ)": 3.14, "rev-vdW-DF2": 2.57, "ωB97M-V": 3.43}, {"member": "HfF₄(100)", "note": "[Hf with 2 hfac] → [vacancy] + HfF₂(hfac)₂. By a learned potential, the surface with 2 hfac on its Hf atom and 2 F fewer is metastable by about 0.3 eV. Its own record lists a doubt.", "r²SCAN+rVV10": 4.02, "HSE06-D3(BJ)": 3.33, "rev-vdW-DF2": 2.69, "RPBE": -0.87, "ωB97M-V": 4.08}, {"member": "HfF₄(100) with one added HfF₄ unit", "note": "[Hf with 2 hfac] → [vacancy] + HfF₂(hfac)₂. It starts from a rebuilt surface, 0.09 eV below the prepared one in r²SCAN+rVV10, in which the Hf atom has 6 F as neighbours. HSE06-D3(BJ), rev-vdW-DF2 and above all RPBE put the prepared surface below the rebuilt one, which shifts their values wherever only one side is rebuilt. With 2 hfac, 1 of the surface's own F has gone to a new site, and that state's energy includes this, on which the methods can differ much.", "r²SCAN+rVV10": 2.88, "HSE06-D3(BJ)": 2.4, "rev-vdW-DF2": 1.99, "RPBE": -0.41, "ωB97M-V": 2.92}, {"member": "InF₃(01-12)", "note": "[In with 2 hfac] → [vacancy] + InF(hfac)₂. With 2 hfac, 1 of the surface's own F has gone to a new site, and that state's energy includes this, on which the methods can differ much. By a learned potential, the surface with 2 hfac on its In atom and 2 F fewer is metastable by about 1.0 eV. Its own record lists a doubt.", "r²SCAN+rVV10": 3.72, "HSE06-D3(BJ)": 3.01, "rev-vdW-DF2": 2.65, "RPBE": -0.33, "ωB97M-V": 3.55}, {"member": "LaF₃(0001)", "note": "[La with 2 hfac] → [vacancy] + LaF(hfac)₂. By a learned potential, the surface with 2 hfac on its La atom and 2 F fewer is metastable by about 0.2 eV.", "r²SCAN+rVV10": 6.06, "HSE06-D3(BJ)": 5.25, "rev-vdW-DF2": 4.71, "RPBE": 0.24, "ωB97M-V": 6.3}, {"member": "MgF₂(110)", "note": "[Mg with 2 hfac] → [vacancy] + Mg(hfac)₂. By a learned potential, the surface with 2 hfac on its Mg atom and 2 F fewer is metastable by about 1.1 eV. In r²SCAN+rVV10 the vacancy can heal by 1.0 eV.", "r²SCAN+rVV10": 4.53, "HSE06-D3(BJ)": 3.98, "rev-vdW-DF2": 3.47, "RPBE": 0.32, "ωB97M-V": 4.32}, {"member": "NiF₂(110)", "note": "[Ni with 2 hfac] → [vacancy] + Ni(hfac)₂. With 2 hfac, a form with a ligand on a neighbouring atom may lie lower. In r²SCAN+rVV10 another spin of Ni(hfac)₂ lies within 0.3 eV, which the other methods didn't calculate and may prefer. The Ni ion's spin changes, on which methods differ much. In r²SCAN+rVV10 the vacancy can heal by 0.9 eV. HSE06-D3(BJ) is less sure here. Its own record lists a doubt.", "r²SCAN+rVV10": 4.59, "HSE06-D3(BJ)": 3.74, "rev-vdW-DF2": 2.46, "RPBE": -1.04, "ωB97M-V": 4.77}, {"member": "SnF₄(001)", "note": "[Sn with 2 hfac] → [vacancy] + SnF₂(hfac)₂.", "r²SCAN+rVV10": 3.46, "HSE06-D3(BJ)": 2.66, "rev-vdW-DF2": 2.55, "RPBE": -0.01, "ωB97M-V": 3.22}, {"member": "YF₃(010)", "note": "[Y with 2 hfac] → [vacancy] + YF(hfac)₂.", "r²SCAN+rVV10": 5.69, "HSE06-D3(BJ)": 4.81, "rev-vdW-DF2": 4.42, "RPBE": 0.39, "ωB97M-V": 5.84}, {"member": "YF₃(010) with one added YF₃ unit", "note": "[Y with 2 hfac] → [vacancy] + YF(hfac)₂.", "r²SCAN+rVV10": 2.91, "HSE06-D3(BJ)": 2.53, "rev-vdW-DF2": 2.17, "RPBE": -0.26, "ωB97M-V": 2.9}, {"member": "ZnF₂(101)", "note": "[Zn with 2 hfac] → [vacancy] + Zn(hfac)₂. By a learned potential, the surface with 2 hfac on its Zn atom and 2 F fewer is metastable by about 0.4 eV. Its own record lists a doubt.", "r²SCAN+rVV10": 3.55, "HSE06-D3(BJ)": 2.77, "rev-vdW-DF2": 2.48, "RPBE": -0.5, "ωB97M-V": 3.36}, {"member": "ZnF₂(110)", "note": "[Zn with 2 hfac] → [vacancy] + Zn(hfac)₂. By a learned potential, the surface with 2 hfac on its Zn atom and 2 F fewer is metastable by about 1.2 eV. In r²SCAN+rVV10 the vacancy can heal by 0.7 eV. Its own record lists a doubt.", "r²SCAN+rVV10": 3.11, "HSE06-D3(BJ)": 2.16, "rev-vdW-DF2": 1.93, "RPBE": -1.45, "ωB97M-V": 2.92}, {"member": "ZnF₂(110) with one added ZnF₂ unit", "note": "[Zn with 2 hfac] → [vacancy] + Zn(hfac)₂. Its own record lists a doubt.", "r²SCAN+rVV10": 2.77, "HSE06-D3(BJ)": 2.01, "rev-vdW-DF2": 1.78, "RPBE": -0.98, "ωB97M-V": 2.59}, {"member": "amorphous AlF₃", "note": "[Al with 2 hfac] → [vacancy] + AlF(hfac)₂. Its own record lists a doubt.", "r²SCAN+rVV10": 3.97, "HSE06-D3(BJ)": 3.39, "rev-vdW-DF2": 3.23, "RPBE": 0.87, "ωB97M-V": 3.83}, {"member": "amorphous AlOF", "note": "No reliable value was found."}, {"member": "amorphous Al₂O₃ with 7.2 F per nm²", "note": "[Al with 2 hfac] → [vacancy] + AlF(hfac)₂. With 2 hfac, the Al atom has moved 2.8 Å from its site. The whole face can rebuild to a lower form. Its own record lists a doubt.", "r²SCAN+rVV10": 3.51, "HSE06-D3(BJ)": 3.15, "rev-vdW-DF2": 2.87, "RPBE": 0.4, "ωB97M-V": 3.52}, {"member": "amorphous GaF₃", "note": "[Ga with 2 hfac] → [vacancy] + GaF(hfac)₂. In r²SCAN+rVV10 the vacancy can heal by 0.1 eV. Its own record lists a doubt.", "r²SCAN+rVV10": 2.83, "HSE06-D3(BJ)": 2.24, "rev-vdW-DF2": 1.95, "RPBE": -0.21, "ωB97M-V": 2.71}, {"member": "amorphous HfF₄", "note": "[Hf with 2 hfac] → [vacancy] + HfF₂(hfac)₂. By a learned potential, the surface with 2 hfac on its Hf atom and 2 F fewer is metastable by about 0.2 eV. Its own record lists a doubt.", "r²SCAN+rVV10": 3.44, "HSE06-D3(BJ)": 2.85, "rev-vdW-DF2": 2.32, "ωB97M-V": 3.54}, {"member": "amorphous HfOF₂", "note": "[Hf with 2 hfac] → [vacancy] + HfF₂(hfac)₂. It starts from a rebuilt surface, 0.24 eV below the prepared one in r²SCAN+rVV10, in which the Hf atom has moved 2.1 Å and has 6 F and 1 O as neighbours. With 2 hfac, 1 of the surface's own F has gone to a new site, and that state's energy includes this, on which the methods can differ much. Its own record lists a doubt.", "r²SCAN+rVV10": 3.54, "HSE06-D3(BJ)": 3.02, "rev-vdW-DF2": 2.54, "RPBE": -0.27, "ωB97M-V": 3.65}, {"member": "amorphous HfO₂ with 6.7 F per nm²", "note": "[Hf with 2 hfac] → [vacancy] + HfF₂(hfac)₂. It starts from a rebuilt surface, 0.21 eV below the prepared one in r²SCAN+rVV10, in which the Hf atom has 5 F and 1 O as neighbours. An O and an F beside that atom have traded sites. With 2 hfac, 1 of the surface's own O has changed site. That state's energy includes this, on which the methods can differ much. Around the vacancy, 1 of the surface's own O has changed site. That state's energy includes this, on which the methods can differ much. The whole face can rebuild to a lower form. Its own record lists a doubt.", "r²SCAN+rVV10": 4.55, "HSE06-D3(BJ)": 4.15, "rev-vdW-DF2": 3.36, "RPBE": 0.07, "ωB97M-V": 4.77}, {"member": "amorphous ZrF₄", "note": "[Zr with 2 hfac] → [vacancy] + ZrF₂(hfac)₂. Its own record lists a doubt.", "r²SCAN+rVV10": 3.44, "HSE06-D3(BJ)": 2.93, "rev-vdW-DF2": 2.49, "ωB97M-V": 3.44}, {"member": "fluorinated anatase TiO₂(101), with 10.3 F per nm²", "note": "[Ti with 2 hfac] → [vacancy] + TiF₂(hfac)₂. With 2 hfac, a ligand is mainly bonded to a neighbouring Ti atom. Around the vacancy, 1 of the surface's own O has changed site. That state's energy includes this, on which the methods can differ much. Its own record lists a doubt.", "r²SCAN+rVV10": 2.94, "HSE06-D3(BJ)": 2.77, "rev-vdW-DF2": 2.12, "RPBE": -0.8, "ωB97M-V": 2.9}, {"member": "fluorinated bixbyite In₂O₃(111), with 3.4 F per nm²", "note": "[In with 2 hfac] → [vacancy] + InF(hfac)₂. With 2 hfac, 2 of the surface's own F have gone to new sites, and that state's energy includes this, on which the methods can differ much. By a learned potential, the surface with 2 hfac on its In atom and 2 F fewer is metastable by about 1.5 eV.", "r²SCAN+rVV10": 5.08, "HSE06-D3(BJ)": 4.57, "rev-vdW-DF2": 3.68, "RPBE": -0.09, "ωB97M-V": 5.23}, {"member": "fluorinated bixbyite Y₂O₃(111), with 3.1 F per nm²", "note": "[Y with 2 hfac] → [vacancy] + YF(hfac)₂. With 2 hfac, a ligand is mainly bonded to a neighbouring Y atom. By a learned potential, the surface with 2 hfac on its Y atom and 2 F fewer is metastable by about 1.0 eV.", "r²SCAN+rVV10": 7.33, "HSE06-D3(BJ)": 7.0, "rev-vdW-DF2": 6.2, "RPBE": 2.57, "ωB97M-V": 7.6}, {"member": "fluorinated monoclinic HfO₂(-111), with 18.3 F per nm²", "note": "[Hf with 2 hfac] → [vacancy] + HfF₂(hfac)₂. It starts from a rebuilt surface, 1.19 eV below the prepared one in r²SCAN+rVV10, in which the Hf atom has already come out onto the surface, 6.3 Å from its site, and has 6 F as neighbours. An O and an F have also traded sites 8 Å from that atom, which gives 0.2 eV of that gain. With 2 hfac, 1 of the surface's own O has changed site. That state's energy includes this, on which the methods can differ much. The whole face can rebuild to a lower form. Its own record lists a doubt.", "r²SCAN+rVV10": 3.53, "HSE06-D3(BJ)": 3.2, "rev-vdW-DF2": 2.52, "RPBE": -0.31, "ωB97M-V": 3.62}, {"member": "fluorinated monoclinic ZrO₂(-111), with 18.0 F per nm²", "note": "[Zr with 2 hfac] → [vacancy] + ZrF₂(hfac)₂. It starts from a rebuilt surface, 0.85 eV below the prepared one in r²SCAN+rVV10, in which the Zr atom has already come out onto the surface, 6.4 Å from its site, and has 6 F as neighbours. An O and an F have also traded sites 8 Å from that atom, which gives 0.2 eV of that gain. With 2 hfac, 1 of the surface's own O has changed site. That state's energy includes this, on which the methods can differ much. The whole face can rebuild to a lower form. Its own record lists a doubt.", "r²SCAN+rVV10": 3.38, "HSE06-D3(BJ)": 3.16, "rev-vdW-DF2": 2.48, "RPBE": -0.32, "ωB97M-V": 3.48}, {"member": "fluorinated rutile SnO₂(110), with 9.3 F per nm²", "note": "[Sn with 2 hfac] → [vacancy] + SnF₂(hfac)₂. With 2 hfac, 2 of the surface's own O have changed site. That state's energy includes this, on which the methods can differ much. With 2 hfac, the Sn atom has moved 2.0 Å from its site, and is already partly removed. By a learned potential, the surface with 2 hfac on its Sn atom and 2 F fewer is metastable by about 1.1 eV. Its own record lists a doubt.", "r²SCAN+rVV10": 4.21, "HSE06-D3(BJ)": 3.97, "rev-vdW-DF2": 3.04, "RPBE": 0.07, "ωB97M-V": 4.35}, {"member": "fluorinated wurtzite ZnO(10-10), with 11.9 F per nm²", "note": "[Zn with 2 hfac] → [vacancy] + Zn(hfac)₂. With 2 hfac, 1 of the surface's own O has changed site. That state's energy includes this, on which the methods can differ much. Around the vacancy, 1 of the surface's own O has changed site. That state's energy includes this, on which the methods can differ much. The whole face can rebuild to a lower form. Its own record lists a doubt.", "r²SCAN+rVV10": 2.5, "HSE06-D3(BJ)": 1.91, "rev-vdW-DF2": 1.59, "RPBE": -1.46, "ωB97M-V": 2.45}, {"member": "fluorinated α-Al₂O₃(0001), with 10.2 F per nm²", "note": "[Al with 2 hfac] → [vacancy] + AlF(hfac)₂. It starts from a rebuilt surface, 0.97 eV below the prepared one in r²SCAN+rVV10, in which the Al atom has moved 5.5 Å and has 3 F and 3 O as neighbours. By a learned potential, the surface with 2 hfac on its Al atom and 2 F fewer is metastable by about 0.5 eV. Its own record lists a doubt.", "r²SCAN+rVV10": 4.35, "HSE06-D3(BJ)": 3.98, "rev-vdW-DF2": 3.57, "ωB97M-V": 4.35}, {"member": "fluorinated α-Al₂O₃(0001), with 15.3 F per nm²", "note": "[Al with 2 hfac] → [vacancy] + AlF(hfac)₂. With 2 hfac, the Al atom has moved 3.1 Å from its site, and is already partly removed. Its own record lists a doubt.", "r²SCAN+rVV10": 1.88, "HSE06-D3(BJ)": 1.72, "rev-vdW-DF2": 1.46, "RPBE": -0.44, "ωB97M-V": 1.91}, {"member": "fluorinated β-Ga₂O₃(010), with 11.6 F per nm²", "note": "[Ga with 2 hfac] → [vacancy] + GaF(hfac)₂. By a learned potential, the surface with 2 hfac on its Ga atom and 2 F fewer is metastable by about 1.5 eV. In r²SCAN+rVV10 the vacancy can heal by 1.2 eV. The whole face can rebuild to a lower form.", "r²SCAN+rVV10": 4.35, "HSE06-D3(BJ)": 3.38, "rev-vdW-DF2": 3.02, "ωB97M-V": 4.26}, {"member": "α-AlF₃(01-12) at its fivefold site", "note": "[Al with 2 hfac] → [vacancy] + AlF(hfac)₂. By a learned potential, the surface with 2 hfac on its Al atom and 2 F fewer is metastable by about 2.0 eV. In r²SCAN+rVV10 the vacancy can heal by 0.7 eV.", "r²SCAN+rVV10": 4.99, "HSE06-D3(BJ)": 3.81, "rev-vdW-DF2": 3.57, "RPBE": -0.64, "ωB97M-V": 4.75}, {"member": "α-AlF₃(01-12) at its sixfold site", "note": "[Al with 2 hfac] → [vacancy] + AlF(hfac)₂. By a learned potential, the surface with 2 hfac on its Al atom and 2 F fewer is metastable by about 1.2 eV. In r²SCAN+rVV10 the vacancy can heal by 0.8 eV.", "r²SCAN+rVV10": 5.84, "HSE06-D3(BJ)": 4.74, "rev-vdW-DF2": 4.48, "RPBE": 0.55, "ωB97M-V": 5.56}, {"member": "α-AlF₃(01-12) with one added AlF₃ unit", "note": "[Al with 2 hfac] → [vacancy] + AlF(hfac)₂. Its own record lists a doubt.", "r²SCAN+rVV10": 4.01, "HSE06-D3(BJ)": 3.16, "rev-vdW-DF2": 3.01, "ωB97M-V": 3.78}, {"member": "α-AlF₃(11-20)", "note": "[Al with 2 hfac] → [vacancy] + AlF(hfac)₂. By a learned potential, the surface with 2 hfac on its Al atom and 2 F fewer is metastable by about 0.7 eV. In r²SCAN+rVV10 the vacancy can heal by 0.9 eV.", "r²SCAN+rVV10": 5.11, "HSE06-D3(BJ)": 4.38, "rev-vdW-DF2": 4.0, "RPBE": 0.81, "ωB97M-V": 4.9}, {"member": "β-PbF₂(111)", "note": "One of its states wasn't found as a sound minimum, though it may have one."}, {"member": "β-ZrF₄(-111)", "note": "[Zr with 2 hfac] → [vacancy] + ZrF₂(hfac)₂.", "r²SCAN+rVV10": 2.35, "HSE06-D3(BJ)": 2.11, "rev-vdW-DF2": 1.61, "RPBE": -0.73, "ωB97M-V": 2.31}, {"member": "β-ZrF₄(100)", "note": "[Zr with 2 hfac] → [vacancy] + ZrF₂(hfac)₂.", "r²SCAN+rVV10": 3.77, "HSE06-D3(BJ)": 3.16, "rev-vdW-DF2": 2.52, "RPBE": -1.02, "ωB97M-V": 3.81}, {"member": "β-ZrF₄(100) with one added ZrF₄ unit", "note": "[Zr with 2 hfac] → [vacancy] + ZrF₂(hfac)₂. It starts from a rebuilt surface, 0.06 eV below the prepared one in r²SCAN+rVV10, in which the Zr atom has 6 F as neighbours. HSE06-D3(BJ), rev-vdW-DF2 and above all RPBE put the prepared surface below the rebuilt one, which shifts their values wherever only one side is rebuilt. With 2 hfac, 1 of the surface's own F has gone to a new site, and that state's energy includes this, on which the methods can differ much.", "r²SCAN+rVV10": 2.73, "HSE06-D3(BJ)": 2.28, "rev-vdW-DF2": 1.88, "RPBE": -0.53, "ωB97M-V": 2.72}]}, {"quantity": "the energy of the whole removal from this site, in eV", "methods_and_checks": ["A model of a step in thermal atomic layer etching. Materials and reagents are varied systematically, so this pair needn't be a known or workable etch. Each value is the energy of its equation's right side less the left, so a large positive one is a very unfavourable step. What isn't in square brackets is a gas. Each gas is the one written molecule, though some would condense or form dimers, as those of Al and Ga do strongly. Plane-wave PAW DFT, with no zero-point terms. Learned potentials proposed the structures, r²SCAN+rVV10 converged them, and any other method is a single point on those. RPBE has no dispersion term, so can put a state that dispersion binds, as it does a large adsorbed molecule, far too high. This sort missed our check against the temperatures at which chlorosilanes and TiCl₄ begin to etch fluoride powders, which tests only an order. Over 17 cases, the energy of an atom's whole removal from one flat face in r²SCAN+rVV10 put 28 of 38 like pairs (74%) in the measured order, where the mark was 75% and chance gives 50%. Those cases rest on seven slabs, and no other ligand or sort of surface was tested. With two or more ligands on the atom, one search alone can miss a far lower form. "], "members": [{"member": "CaF₂(111)", "note": "[surface] + 2 Hhfac → [vacancy] + Ca(hfac)₂ + 2 HF.", "r²SCAN+rVV10": 4.86, "HSE06-D3(BJ)": 4.69, "rev-vdW-DF2": 4.43, "RPBE": 3.4, "ωB97M-V": 4.86}, {"member": "CdF₂(111)", "note": "[surface] + 2 Hhfac → [vacancy] + Cd(hfac)₂ + 2 HF.", "r²SCAN+rVV10": 3.61, "HSE06-D3(BJ)": 3.05, "rev-vdW-DF2": 2.92, "RPBE": 1.79, "ωB97M-V": 3.48}, {"member": "CoF₂(110)", "note": "[surface] + 2 Hhfac → [vacancy] + Co(hfac)₂ + 2 HF. In r²SCAN+rVV10 another spin of Co(hfac)₂ lies within 0.3 eV, which the other methods didn't calculate and may prefer. In r²SCAN+rVV10 the vacancy can heal by 0.5 eV. HSE06-D3(BJ), RPBE and rev-vdW-DF2 are less sure here.", "r²SCAN+rVV10": 2.58, "HSE06-D3(BJ)": 2.39, "rev-vdW-DF2": 1.68, "RPBE": 0.67}, {"member": "CrF₃(01-12) at its fivefold site", "note": "[surface] + 2 Hhfac → [vacancy] + CrF(hfac)₂ + 2 HF. In r²SCAN+rVV10 the vacancy can heal by 1.5 eV. HSE06-D3(BJ) and rev-vdW-DF2 are less sure here. Its own record lists a doubt. ", "r²SCAN+rVV10": 4.55, "HSE06-D3(BJ)": 4.37, "rev-vdW-DF2": 3.62, "RPBE": 2.38}, {"member": "FeF₃(01-12) at its fivefold site", "note": "[surface] + 2 Hhfac → [vacancy] + FeF(hfac)₂ + 2 HF. In r²SCAN+rVV10 the vacancy can heal by 0.5 eV. HSE06-D3(BJ) is less sure here.", "r²SCAN+rVV10": 3.66, "HSE06-D3(BJ)": 3.2, "rev-vdW-DF2": 2.91, "RPBE": 1.96, "ωB97M-V": 3.66}, {"member": "GaF₃(01-12) at its fivefold site", "note": "[surface] + 2 Hhfac → [vacancy] + GaF(hfac)₂ + 2 HF. In r²SCAN+rVV10 the vacancy can heal by 1.1 eV.", "r²SCAN+rVV10": 3.68, "HSE06-D3(BJ)": 3.24, "rev-vdW-DF2": 2.95, "RPBE": 1.9, "ωB97M-V": 3.48}, {"member": "GaF₃(01-12) at its sixfold site", "note": "[surface] + 2 Hhfac → [vacancy] + GaF(hfac)₂ + 2 HF. In r²SCAN+rVV10 the vacancy can heal by 1.0 eV.", "r²SCAN+rVV10": 3.59, "HSE06-D3(BJ)": 3.12, "rev-vdW-DF2": 2.84, "RPBE": 1.68, "ωB97M-V": 3.32}, {"member": "GaF₃(01-12) with one added GaF₃ unit", "note": "[surface] + 2 Hhfac → [vacancy] + GaF(hfac)₂ + 2 HF.", "r²SCAN+rVV10": 1.92, "HSE06-D3(BJ)": 1.49, "rev-vdW-DF2": 1.37, "RPBE": 0.56, "ωB97M-V": 1.73}, {"member": "HfF₄(-111)", "note": "[surface] + 2 Hhfac → [vacancy] + HfF₂(hfac)₂ + 2 HF. This slab ends otherwise than ZrF₄'s of the same face, with two terminal F on the site for one, so their difference isn't the element's.", "r²SCAN+rVV10": 2.43, "HSE06-D3(BJ)": 2.35, "rev-vdW-DF2": 2.05, "RPBE": 1.49, "ωB97M-V": 2.32}, {"member": "HfF₄(100)", "note": "[surface] + 2 Hhfac → [vacancy] + HfF₂(hfac)₂ + 2 HF. Its own record lists a doubt.", "r²SCAN+rVV10": 3.12, "HSE06-D3(BJ)": 2.78, "rev-vdW-DF2": 2.4, "RPBE": 1.13, "ωB97M-V": 3.05}, {"member": "HfF₄(100) with one added HfF₄ unit", "note": "[surface] + 2 Hhfac → [vacancy] + HfF₂(hfac)₂ + 2 HF. It starts from a rebuilt surface, 0.09 eV below the prepared one in r²SCAN+rVV10, in which the Hf atom has 6 F as neighbours. HSE06-D3(BJ), rev-vdW-DF2 and above all RPBE put the prepared surface below the rebuilt one, which shifts their values wherever only one side is rebuilt.", "r²SCAN+rVV10": 1.68, "HSE06-D3(BJ)": 1.16, "ωB97M-V": 1.63}, {"member": "InF₃(01-12)", "note": "[surface] + 2 Hhfac → [vacancy] + InF(hfac)₂ + 2 HF. Its own record lists a doubt.", "r²SCAN+rVV10": 3.5, "HSE06-D3(BJ)": 3.12, "rev-vdW-DF2": 2.8, "RPBE": 1.82, "ωB97M-V": 3.31}, {"member": "LaF₃(0001)", "note": "[surface] + 2 Hhfac → [vacancy] + LaF(hfac)₂ + 2 HF.", "r²SCAN+rVV10": 5.39, "HSE06-D3(BJ)": 4.86, "rev-vdW-DF2": 4.57, "RPBE": 2.55, "ωB97M-V": 5.41}, {"member": "MgF₂(110)", "note": "[surface] + 2 Hhfac → [vacancy] + Mg(hfac)₂ + 2 HF. In r²SCAN+rVV10 the vacancy can heal by 1.0 eV.", "r²SCAN+rVV10": 4.31, "HSE06-D3(BJ)": 4.04, "rev-vdW-DF2": 3.79, "RPBE": 2.89, "ωB97M-V": 4.08}, {"member": "NiF₂(110)", "note": "[surface] + 2 Hhfac → [vacancy] + Ni(hfac)₂ + 2 HF. In r²SCAN+rVV10 another spin of Ni(hfac)₂ lies within 0.3 eV, which the other methods didn't calculate and may prefer. The Ni ion's spin changes, on which methods differ much. In r²SCAN+rVV10 the vacancy can heal by 0.9 eV. HSE06-D3(BJ) is less sure here. Its own record lists a doubt.", "r²SCAN+rVV10": 3.43, "HSE06-D3(BJ)": 3.37, "rev-vdW-DF2": 1.77, "RPBE": 1.06, "ωB97M-V": 3.76}, {"member": "SnF₄(001)", "note": "[surface] + 2 Hhfac → [vacancy] + SnF₂(hfac)₂ + 2 HF.", "r²SCAN+rVV10": 3.74, "HSE06-D3(BJ)": 3.37, "rev-vdW-DF2": 2.74, "RPBE": 1.54, "ωB97M-V": 3.5}, {"member": "YF₃(010)", "note": "[surface] + 2 Hhfac → [vacancy] + YF(hfac)₂ + 2 HF.", "r²SCAN+rVV10": 5.17, "HSE06-D3(BJ)": 4.55, "rev-vdW-DF2": 4.39, "RPBE": 2.61, "ωB97M-V": 5.19}, {"member": "YF₃(010) with one added YF₃ unit", "note": "[surface] + 2 Hhfac → [vacancy] + YF(hfac)₂ + 2 HF.", "r²SCAN+rVV10": 2.1, "HSE06-D3(BJ)": 1.91, "rev-vdW-DF2": 1.79, "RPBE": 1.01, "ωB97M-V": 1.94}, {"member": "ZnF₂(101)", "note": "[surface] + 2 Hhfac → [vacancy] + Zn(hfac)₂ + 2 HF. Its own record lists a doubt.", "r²SCAN+rVV10": 2.39, "HSE06-D3(BJ)": 2.18, "rev-vdW-DF2": 1.99, "RPBE": 1.34, "ωB97M-V": 2.28}, {"member": "ZnF₂(110)", "note": "[surface] + 2 Hhfac → [vacancy] + Zn(hfac)₂ + 2 HF. In r²SCAN+rVV10 the vacancy can heal by 0.7 eV. Its own record lists a doubt.", "r²SCAN+rVV10": 2.7, "HSE06-D3(BJ)": 2.28, "rev-vdW-DF2": 2.09, "RPBE": 1.11, "ωB97M-V": 2.52}, {"member": "ZnF₂(110) with one added ZnF₂ unit", "note": "[surface] + 2 Hhfac → [vacancy] + Zn(hfac)₂ + 2 HF. Its own record lists a doubt.", "r²SCAN+rVV10": 1.23, "HSE06-D3(BJ)": 0.85, "rev-vdW-DF2": 0.78, "RPBE": 0.01, "ωB97M-V": 1.07}, {"member": "amorphous AlF₃", "note": "[surface] + 2 Hhfac → [vacancy] + AlF(hfac)₂ + 2 HF. Its own record lists a doubt.", "r²SCAN+rVV10": 3.32, "HSE06-D3(BJ)": 2.89, "rev-vdW-DF2": 2.86, "RPBE": 1.97, "ωB97M-V": 3.12}, {"member": "amorphous AlOF", "note": "[surface] + 2 Hhfac → [vacancy] + AlF(hfac)₂ + 2 HF. It starts from a rebuilt surface, 0.21 eV below the prepared one in r²SCAN+rVV10, in which the Al atom has 4 F and 2 O as neighbours. An O and an F have also traded sites about 5 Å from that atom, which gives 0.05 eV of that gain. Around the vacancy, 1 of the surface's own O has changed site. That state's energy includes this, on which the methods can differ much. In r²SCAN+rVV10 the vacancy can heal by 0.8 eV. Its own record lists a doubt.", "r²SCAN+rVV10": 4.5, "HSE06-D3(BJ)": 4.2, "rev-vdW-DF2": 3.76, "RPBE": 2.33, "ωB97M-V": 4.33}, {"member": "amorphous Al₂O₃ with 7.2 F per nm²", "note": "[surface] + 2 Hhfac → [vacancy] + AlF(hfac)₂ + 2 HF. The whole face can rebuild to a lower form. Its own record lists a doubt.", "r²SCAN+rVV10": 2.25, "HSE06-D3(BJ)": 2.18, "rev-vdW-DF2": 1.93, "RPBE": 1.29, "ωB97M-V": 2.08}, {"member": "amorphous GaF₃", "note": "[surface] + 2 Hhfac → [vacancy] + GaF(hfac)₂ + 2 HF. In r²SCAN+rVV10 the vacancy can heal by 0.1 eV. Its own record lists a doubt.", "r²SCAN+rVV10": 2.03, "HSE06-D3(BJ)": 1.79, "rev-vdW-DF2": 1.67, "RPBE": 1.3, "ωB97M-V": 1.91}, {"member": "amorphous HfF₄", "note": "[surface] + 2 Hhfac → [vacancy] + HfF₂(hfac)₂ + 2 HF. Its own record lists a doubt.", "r²SCAN+rVV10": 2.47, "HSE06-D3(BJ)": 2.28, "rev-vdW-DF2": 1.93, "RPBE": 1.04, "ωB97M-V": 2.42}, {"member": "amorphous HfOF₂", "note": "[surface] + 2 Hhfac → [vacancy] + HfF₂(hfac)₂ + 2 HF. It starts from a rebuilt surface, 0.24 eV below the prepared one in r²SCAN+rVV10, in which the Hf atom has moved 2.1 Å and has 6 F and 1 O as neighbours. Its own record lists a doubt.", "r²SCAN+rVV10": 2.66, "HSE06-D3(BJ)": 2.2, "rev-vdW-DF2": 1.96, "ωB97M-V": 2.65}, {"member": "amorphous HfO₂ with 6.7 F per nm²", "note": "[surface] + 2 Hhfac → [vacancy] + HfF₂(hfac)₂ + 2 HF. It starts from a rebuilt surface, 0.21 eV below the prepared one in r²SCAN+rVV10, in which the Hf atom has 5 F and 1 O as neighbours. An O and an F beside that atom have traded sites. Around the vacancy, 1 of the surface's own O has changed site. That state's energy includes this, on which the methods can differ much. The whole face can rebuild to a lower form. Its own record lists a doubt.", "r²SCAN+rVV10": 4.0, "HSE06-D3(BJ)": 3.82, "rev-vdW-DF2": 3.34, "RPBE": 2.29, "ωB97M-V": 4.03}, {"member": "amorphous ZrF₄", "note": "[surface] + 2 Hhfac → [vacancy] + ZrF₂(hfac)₂ + 2 HF. Its own record lists a doubt.", "r²SCAN+rVV10": 2.56, "HSE06-D3(BJ)": 2.38, "rev-vdW-DF2": 2.18, "ωB97M-V": 2.46}, {"member": "fluorinated anatase TiO₂(101), with 10.3 F per nm²", "note": "[surface] + 2 Hhfac → [vacancy] + TiF₂(hfac)₂ + 2 HF. Around the vacancy, 1 of the surface's own O has changed site. That state's energy includes this, on which the methods can differ much. Its own record lists a doubt.", "r²SCAN+rVV10": 3.45, "HSE06-D3(BJ)": 3.59, "rev-vdW-DF2": 2.94, "RPBE": 1.93, "ωB97M-V": 3.43}, {"member": "fluorinated bixbyite In₂O₃(111), with 3.4 F per nm²", "note": "[surface] + 2 Hhfac → [vacancy] + InF(hfac)₂ + 2 HF.", "r²SCAN+rVV10": 5.29, "HSE06-D3(BJ)": 4.88, "rev-vdW-DF2": 4.5, "RPBE": 3.2, "ωB97M-V": 5.31}, {"member": "fluorinated bixbyite Y₂O₃(111), with 3.1 F per nm²", "note": "[surface] + 2 Hhfac → [vacancy] + YF(hfac)₂ + 2 HF.", "r²SCAN+rVV10": 7.17, "HSE06-D3(BJ)": 6.89, "rev-vdW-DF2": 6.46, "RPBE": 4.94, "ωB97M-V": 7.37}, {"member": "fluorinated monoclinic HfO₂(-111), with 18.3 F per nm²", "note": "[surface] + 2 Hhfac → [vacancy] + HfF₂(hfac)₂ + 2 HF. It starts from a rebuilt surface, 1.19 eV below the prepared one in r²SCAN+rVV10, in which the Hf atom has already come out onto the surface, 6.3 Å from its site, and has 6 F as neighbours. An O and an F have also traded sites 8 Å from that atom, which gives 0.2 eV of that gain. The whole face can rebuild to a lower form. Its own record lists a doubt.", "r²SCAN+rVV10": 2.25, "HSE06-D3(BJ)": 2.14, "rev-vdW-DF2": 1.89, "RPBE": 1.35, "ωB97M-V": 2.23}, {"member": "fluorinated monoclinic ZrO₂(-111), with 18.0 F per nm²", "note": "[surface] + 2 Hhfac → [vacancy] + ZrF₂(hfac)₂ + 2 HF. It starts from a rebuilt surface, 0.85 eV below the prepared one in r²SCAN+rVV10, in which the Zr atom has already come out onto the surface, 6.4 Å from its site, and has 6 F as neighbours. An O and an F have also traded sites 8 Å from that atom, which gives 0.2 eV of that gain. The whole face can rebuild to a lower form. Its own record lists a doubt.", "r²SCAN+rVV10": 2.24, "HSE06-D3(BJ)": 2.12, "rev-vdW-DF2": 1.89, "RPBE": 1.31, "ωB97M-V": 2.19}, {"member": "fluorinated rutile SnO₂(110), with 9.3 F per nm²", "note": "[surface] + 2 Hhfac → [vacancy] + SnF₂(hfac)₂ + 2 HF. Its own record lists a doubt.", "r²SCAN+rVV10": 5.13, "HSE06-D3(BJ)": 5.06, "rev-vdW-DF2": 4.15, "RPBE": 2.74, "ωB97M-V": 5.19}, {"member": "fluorinated wurtzite ZnO(10-10), with 11.9 F per nm²", "note": "[surface] + 2 Hhfac → [vacancy] + Zn(hfac)₂ + 2 HF. Around the vacancy, 1 of the surface's own O has changed site. That state's energy includes this, on which the methods can differ much. The whole face can rebuild to a lower form. Its own record lists a doubt.", "r²SCAN+rVV10": 1.43, "HSE06-D3(BJ)": 1.28, "rev-vdW-DF2": 1.21, "RPBE": 0.69, "ωB97M-V": 1.35}, {"member": "fluorinated α-Al₂O₃(0001), with 10.2 F per nm²", "note": "[surface] + 2 Hhfac → [vacancy] + AlF(hfac)₂ + 2 HF. It starts from a rebuilt surface, 0.97 eV below the prepared one in r²SCAN+rVV10, in which the Al atom has moved 5.5 Å and has 3 F and 3 O as neighbours. Its own record lists a doubt.", "r²SCAN+rVV10": 3.39, "HSE06-D3(BJ)": 3.25, "rev-vdW-DF2": 3.06, "RPBE": 2.4, "ωB97M-V": 3.22}, {"member": "fluorinated α-Al₂O₃(0001), with 15.3 F per nm²", "note": "[surface] + 2 Hhfac → [vacancy] + AlF(hfac)₂ + 2 HF. Its own record lists a doubt.", "r²SCAN+rVV10": 3.79, "HSE06-D3(BJ)": 3.57, "rev-vdW-DF2": 3.18, "RPBE": 1.99, "ωB97M-V": 3.59}, {"member": "fluorinated β-Ga₂O₃(010), with 11.6 F per nm²", "note": "[surface] + 2 Hhfac → [vacancy] + GaF(hfac)₂ + 2 HF. In r²SCAN+rVV10 the vacancy can heal by 1.2 eV. The whole face can rebuild to a lower form.", "r²SCAN+rVV10": 3.89, "HSE06-D3(BJ)": 3.36, "rev-vdW-DF2": 3.2, "RPBE": 1.83, "ωB97M-V": 3.84}, {"member": "α-AlF₃(01-12) at its fivefold site", "note": "[surface] + 2 Hhfac → [vacancy] + AlF(hfac)₂ + 2 HF. In r²SCAN+rVV10 the vacancy can heal by 0.7 eV.", "r²SCAN+rVV10": 4.62, "HSE06-D3(BJ)": 4.19, "rev-vdW-DF2": 3.93, "RPBE": 2.77, "ωB97M-V": 4.38}, {"member": "α-AlF₃(01-12) at its sixfold site", "note": "[surface] + 2 Hhfac → [vacancy] + AlF(hfac)₂ + 2 HF. In r²SCAN+rVV10 the vacancy can heal by 0.8 eV.", "r²SCAN+rVV10": 4.69, "HSE06-D3(BJ)": 4.26, "rev-vdW-DF2": 3.98, "RPBE": 2.86, "ωB97M-V": 4.44}, {"member": "α-AlF₃(01-12) with one added AlF₃ unit", "note": "[surface] + 2 Hhfac → [vacancy] + AlF(hfac)₂ + 2 HF. Its own record lists a doubt.", "r²SCAN+rVV10": 2.44, "HSE06-D3(BJ)": 2.15, "rev-vdW-DF2": 2.02, "RPBE": 1.35, "ωB97M-V": 2.24}, {"member": "α-AlF₃(11-20)", "note": "[surface] + 2 Hhfac → [vacancy] + AlF(hfac)₂ + 2 HF. In r²SCAN+rVV10 the vacancy can heal by 0.9 eV.", "r²SCAN+rVV10": 3.21, "HSE06-D3(BJ)": 2.87, "rev-vdW-DF2": 2.69, "RPBE": 1.77, "ωB97M-V": 2.98}, {"member": "β-PbF₂(111)", "note": "[surface] + 2 Hhfac → [vacancy] + Pb(hfac)₂ + 2 HF. With a first anionic ligand this site rebuilds locally, which in three cases gained only 0.1 to 0.2 eV in r²SCAN+rVV10. The other methods probably differ mostly over that, and not over the exchange. The vacancy rebuilds likewise. The whole face can rebuild to a lower form. Its own record lists a doubt.", "r²SCAN+rVV10": 2.01, "HSE06-D3(BJ)": 2.45, "rev-vdW-DF2": 2.68, "RPBE": 2.87, "ωB97M-V": 2.01}, {"member": "β-ZrF₄(-111)", "note": "[surface] + 2 Hhfac → [vacancy] + ZrF₂(hfac)₂ + 2 HF.", "r²SCAN+rVV10": 2.33, "HSE06-D3(BJ)": 2.07, "rev-vdW-DF2": 1.81, "RPBE": 0.94, "ωB97M-V": 2.23}, {"member": "β-ZrF₄(100)", "note": "[surface] + 2 Hhfac → [vacancy] + ZrF₂(hfac)₂ + 2 HF.", "r²SCAN+rVV10": 3.03, "HSE06-D3(BJ)": 2.75, "rev-vdW-DF2": 2.35, "RPBE": 1.07, "ωB97M-V": 2.98}, {"member": "β-ZrF₄(100) with one added ZrF₄ unit", "note": "[surface] + 2 Hhfac → [vacancy] + ZrF₂(hfac)₂ + 2 HF. It starts from a rebuilt surface, 0.06 eV below the prepared one in r²SCAN+rVV10, in which the Zr atom has 6 F as neighbours. HSE06-D3(BJ), rev-vdW-DF2 and above all RPBE put the prepared surface below the rebuilt one, which shifts their values wherever only one side is rebuilt.", "r²SCAN+rVV10": 1.68, "HSE06-D3(BJ)": 1.19, "rev-vdW-DF2": 1.0, "ωB97M-V": 1.6}]}, {"quantity": "the energy of the whole removal from the bulk crystal, in eV", "methods_and_checks": ["A model of a step in thermal atomic layer etching. Materials and reagents are varied systematically, so this pair needn't be a known or workable etch. Each value is the energy of its equation's right side less the left, so a large positive one is a very unfavourable step. What isn't in square brackets is a gas. Each gas is the one written molecule, though some would condense or form dimers, as those of Al and Ga do strongly. Plane-wave PAW DFT, with no zero-point terms. Learned potentials proposed the structures, r²SCAN+rVV10 converged them, and any other method is a single point on those. RPBE has no dispersion term, so can put a state that dispersion binds, as it does a large adsorbed molecule, far too high. This sort missed our check against the temperatures at which chlorosilanes and TiCl₄ begin to etch fluoride powders, which tests only an order. Over 17 cases, the energy of an atom's whole removal from one flat face in r²SCAN+rVV10 put 28 of 38 like pairs (74%) in the measured order, where the mark was 75% and chance gives 50%. Those cases rest on seven slabs, and no other ligand or sort of surface was tested. With two or more ligands on the atom, one search alone can miss a far lower form. "], "members": [{"member": "CaF₂(111)", "note": "[Ca's share of the crystal] + 2 Hhfac → Ca(hfac)₂ + 2 HF. It doesn't depend on the face.", "r²SCAN+rVV10": 2.93, "HSE06-D3(BJ)": 2.81, "rev-vdW-DF2": 2.64, "RPBE": 1.85, "ωB97M-V": 2.8}, {"member": "CdF₂(111)", "note": "[Cd's share of the crystal] + 2 Hhfac → Cd(hfac)₂ + 2 HF. It doesn't depend on the face.", "r²SCAN+rVV10": 2.14, "HSE06-D3(BJ)": 1.78, "rev-vdW-DF2": 1.67, "RPBE": 0.88, "ωB97M-V": 1.97}, {"member": "CoF₂(110)", "note": "[Co's share of the crystal] + 2 Hhfac → Co(hfac)₂ + 2 HF. In r²SCAN+rVV10 another spin of Co(hfac)₂ lies within 0.3 eV, which the other methods didn't calculate and may prefer. It doesn't depend on the face.", "r²SCAN+rVV10": 1.34, "HSE06-D3(BJ)": 1.24, "rev-vdW-DF2": 0.81}, {"member": "CrF₃(01-12) at its fivefold site", "note": "[Cr's share of the crystal] + 2 Hhfac → CrF(hfac)₂ + 2 HF. It doesn't depend on the face. Its own record lists a doubt.", "r²SCAN+rVV10": 2.06, "HSE06-D3(BJ)": 1.87, "rev-vdW-DF2": 1.52, "RPBE": 0.86, "ωB97M-V": 2.11}, {"member": "FeF₃(01-12) at its fivefold site", "note": "[Fe's share of the crystal] + 2 Hhfac → FeF(hfac)₂ + 2 HF. It doesn't depend on the face.", "r²SCAN+rVV10": 1.72, "HSE06-D3(BJ)": 1.42, "rev-vdW-DF2": 1.27, "RPBE": 0.67, "ωB97M-V": 1.71}, {"member": "GaF₃(01-12) at its fivefold site", "note": "[Ga's share of the crystal] + 2 Hhfac → GaF(hfac)₂ + 2 HF. It doesn't depend on the face.", "r²SCAN+rVV10": 1.85, "HSE06-D3(BJ)": 1.54, "rev-vdW-DF2": 1.43, "RPBE": 0.76, "ωB97M-V": 1.68}, {"member": "GaF₃(01-12) at its sixfold site", "note": "[Ga's share of the crystal] + 2 Hhfac → GaF(hfac)₂ + 2 HF. It doesn't depend on the face.", "r²SCAN+rVV10": 1.85, "HSE06-D3(BJ)": 1.54, "rev-vdW-DF2": 1.43, "RPBE": 0.76, "ωB97M-V": 1.68}, {"member": "GaF₃(01-12) with one added GaF₃ unit", "note": "[Ga's share of the crystal] + 2 Hhfac → GaF(hfac)₂ + 2 HF. It doesn't depend on the face.", "r²SCAN+rVV10": 1.85, "HSE06-D3(BJ)": 1.54, "rev-vdW-DF2": 1.43, "RPBE": 0.76, "ωB97M-V": 1.68}, {"member": "HfF₄(-111)", "note": "[Hf's share of the crystal] + 2 Hhfac → HfF₂(hfac)₂ + 2 HF. It doesn't depend on the face.", "r²SCAN+rVV10": 2.2, "HSE06-D3(BJ)": 1.94, "rev-vdW-DF2": 1.68, "RPBE": 0.81, "ωB97M-V": 2.14}, {"member": "HfF₄(100)", "note": "[Hf's share of the crystal] + 2 Hhfac → HfF₂(hfac)₂ + 2 HF. It doesn't depend on the face. Its own record lists a doubt.", "r²SCAN+rVV10": 2.2, "HSE06-D3(BJ)": 1.94, "rev-vdW-DF2": 1.68, "RPBE": 0.81, "ωB97M-V": 2.14}, {"member": "HfF₄(100) with one added HfF₄ unit", "note": "[Hf's share of the crystal] + 2 Hhfac → HfF₂(hfac)₂ + 2 HF. It doesn't depend on the face.", "r²SCAN+rVV10": 2.2, "HSE06-D3(BJ)": 1.94, "rev-vdW-DF2": 1.68, "RPBE": 0.81, "ωB97M-V": 2.14}, {"member": "InF₃(01-12)", "note": "[In's share of the crystal] + 2 Hhfac → InF(hfac)₂ + 2 HF. It doesn't depend on the face. Its own record lists a doubt.", "r²SCAN+rVV10": 2.31, "HSE06-D3(BJ)": 2.04, "rev-vdW-DF2": 1.89, "RPBE": 1.27, "ωB97M-V": 2.14}, {"member": "LaF₃(0001)", "note": "[La's share of the crystal] + 2 Hhfac → LaF(hfac)₂ + 2 HF. It doesn't depend on the face.", "r²SCAN+rVV10": 3.66, "HSE06-D3(BJ)": 3.39, "rev-vdW-DF2": 3.18, "RPBE": 1.89, "ωB97M-V": 3.65}, {"member": "MgF₂(110)", "note": "[Mg's share of the crystal] + 2 Hhfac → Mg(hfac)₂ + 2 HF. It doesn't depend on the face.", "r²SCAN+rVV10": 2.48, "HSE06-D3(BJ)": 2.32, "rev-vdW-DF2": 2.18, "RPBE": 1.55, "ωB97M-V": 2.3}, {"member": "NiF₂(110)", "note": "[Ni's share of the crystal] + 2 Hhfac → Ni(hfac)₂ + 2 HF. In r²SCAN+rVV10 another spin of Ni(hfac)₂ lies within 0.3 eV, which the other methods didn't calculate and may prefer. The Ni ion's spin changes, on which methods differ much. It doesn't depend on the face. Its own record lists a doubt.", "r²SCAN+rVV10": 1.47, "HSE06-D3(BJ)": 1.55, "rev-vdW-DF2": 0.25, "RPBE": -0.03, "ωB97M-V": 1.77}, {"member": "SnF₄(001)", "note": "[Sn's share of the crystal] + 2 Hhfac → SnF₂(hfac)₂ + 2 HF. It doesn't depend on the face.", "r²SCAN+rVV10": 1.3, "HSE06-D3(BJ)": 1.07, "rev-vdW-DF2": 0.93, "RPBE": 0.36, "ωB97M-V": 1.17}, {"member": "YF₃(010)", "note": "[Y's share of the crystal] + 2 Hhfac → YF(hfac)₂ + 2 HF. It doesn't depend on the face.", "r²SCAN+rVV10": 3.42, "HSE06-D3(BJ)": 3.08, "rev-vdW-DF2": 2.91, "RPBE": 1.72, "ωB97M-V": 3.35}, {"member": "YF₃(010) with one added YF₃ unit", "note": "[Y's share of the crystal] + 2 Hhfac → YF(hfac)₂ + 2 HF. It doesn't depend on the face.", "r²SCAN+rVV10": 3.42, "HSE06-D3(BJ)": 3.08, "rev-vdW-DF2": 2.91, "RPBE": 1.72, "ωB97M-V": 3.35}, {"member": "ZnF₂(101)", "note": "[Zn's share of the crystal] + 2 Hhfac → Zn(hfac)₂ + 2 HF. It doesn't depend on the face. Its own record lists a doubt.", "r²SCAN+rVV10": 1.52, "HSE06-D3(BJ)": 1.27, "rev-vdW-DF2": 1.16, "RPBE": 0.55, "ωB97M-V": 1.4}, {"member": "ZnF₂(110)", "note": "[Zn's share of the crystal] + 2 Hhfac → Zn(hfac)₂ + 2 HF. It doesn't depend on the face. Its own record lists a doubt.", "r²SCAN+rVV10": 1.52, "HSE06-D3(BJ)": 1.27, "rev-vdW-DF2": 1.16, "RPBE": 0.55, "ωB97M-V": 1.4}, {"member": "ZnF₂(110) with one added ZnF₂ unit", "note": "[Zn's share of the crystal] + 2 Hhfac → Zn(hfac)₂ + 2 HF. It doesn't depend on the face. Its own record lists a doubt.", "r²SCAN+rVV10": 1.52, "HSE06-D3(BJ)": 1.27, "rev-vdW-DF2": 1.16, "RPBE": 0.55, "ωB97M-V": 1.4}, {"member": "α-AlF₃(01-12) at its fivefold site", "note": "[Al's share of the crystal] + 2 Hhfac → AlF(hfac)₂ + 2 HF. It doesn't depend on the face.", "r²SCAN+rVV10": 2.36, "HSE06-D3(BJ)": 2.1, "rev-vdW-DF2": 2.0, "RPBE": 1.35, "ωB97M-V": 2.17}, {"member": "α-AlF₃(01-12) at its sixfold site", "note": "[Al's share of the crystal] + 2 Hhfac → AlF(hfac)₂ + 2 HF. It doesn't depend on the face.", "r²SCAN+rVV10": 2.36, "HSE06-D3(BJ)": 2.1, "rev-vdW-DF2": 2.0, "RPBE": 1.35, "ωB97M-V": 2.17}, {"member": "α-AlF₃(01-12) with one added AlF₃ unit", "note": "[Al's share of the crystal] + 2 Hhfac → AlF(hfac)₂ + 2 HF. It doesn't depend on the face. Its own record lists a doubt.", "r²SCAN+rVV10": 2.36, "HSE06-D3(BJ)": 2.1, "rev-vdW-DF2": 2.0, "RPBE": 1.35, "ωB97M-V": 2.17}, {"member": "α-AlF₃(11-20)", "note": "[Al's share of the crystal] + 2 Hhfac → AlF(hfac)₂ + 2 HF. It doesn't depend on the face.", "r²SCAN+rVV10": 2.36, "HSE06-D3(BJ)": 2.1, "rev-vdW-DF2": 2.0, "RPBE": 1.35, "ωB97M-V": 2.17}, {"member": "β-PbF₂(111)", "note": "[Pb's share of the crystal] + 2 Hhfac → Pb(hfac)₂ + 2 HF. It doesn't depend on the face. Its own record lists a doubt.", "r²SCAN+rVV10": 1.75, "HSE06-D3(BJ)": 1.71, "RPBE": 1.34, "ωB97M-V": 1.64}, {"member": "β-ZrF₄(-111)", "note": "[Zr's share of the crystal] + 2 Hhfac → ZrF₂(hfac)₂ + 2 HF. It doesn't depend on the face.", "r²SCAN+rVV10": 2.17, "HSE06-D3(BJ)": 1.94, "rev-vdW-DF2": 1.68, "RPBE": 0.8, "ωB97M-V": 2.11}, {"member": "β-ZrF₄(100)", "note": "[Zr's share of the crystal] + 2 Hhfac → ZrF₂(hfac)₂ + 2 HF. It doesn't depend on the face.", "r²SCAN+rVV10": 2.17, "HSE06-D3(BJ)": 1.94, "rev-vdW-DF2": 1.68, "RPBE": 0.8, "ωB97M-V": 2.11}, {"member": "β-ZrF₄(100) with one added ZrF₄ unit", "note": "[Zr's share of the crystal] + 2 Hhfac → ZrF₂(hfac)₂ + 2 HF. It doesn't depend on the face.", "r²SCAN+rVV10": 2.17, "HSE06-D3(BJ)": 1.94, "rev-vdW-DF2": 1.68, "RPBE": 0.8, "ωB97M-V": 2.11}]}]}